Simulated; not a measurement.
{"material": "amorphous Si₆₀K₂₁Ca₁₉ oxide", "family": "silicate glasses and oxynitrides", "design": {"base": "Si", "second": "K", "second_percent": 21, "third": "Ca", "third_percent": 19, "fourth": null, "fourth_percent": 0, "nitrogen": 0}, "nominal_atomic_percent": {"Ca": 7.62, "K": 8.42, "O": 59.92, "Si": 24.05}, "method": "One cell of this glass, which learned potentials quenched from the melt and DFT then relaxed. One cell's values scatter about the glass's. Springs kept the hot anions from pairing. So fast a quench leaves more disorder than a real glass has, and the composition may really crystallise or unmix. VASP then calculated the cells in r²SCAN+rVV10 at one k-point, without spin. A cell counts as relaxed if no force is over 0.15 eV/Å. A learned potential proposes how the ions follow a strain or a field, and directions in which it slides are pinned. That can leave one cell's modulus a fifth too high. The moduli are Voigt's averages, an upper bound. Neighbours are counted within 1.32 times the cation's usual distance to its three nearest anions, and their means are over the cations. The mean bond length averages each kind of bond's median. The formation energy is from the elements' crystals and molecules, whose runs had their own cutoff and k-meshes, with no correction. The electrons' responses are plain r²SCAN's. The spectrum is of independent electrons on a finer mesh, with the empty bands raised by HSE06's shift. Tauc's line is fitted where α is 30,000 to 200,000 per cm, and no gap is given where it ends well below the cells' lowest transitions. The index is at 633 nm, from ε∞ in a finite field, with that spectrum's dispersion.", "check_against_measurements": {"summary": "Against measurements on dense films and bulk glasses of oxides and oxynitrides, this method's mean error, and its root-mean-square error in a change, were: density 1% low and 5% (45 cases); Young's modulus 18% low and 21% (29 cases); index 1% high and 3% (34 cases); dielectric constant κ 3% low and 37% (76 cases); Tauc gap 13% low and 23% (31 cases, and 1 with no value). Over amorphous materials of all sorts, they were 1% high and 2% for 50 bond lengths, and 1% high and 13% for 53 coordination numbers. No formation energy or thermal conductivity was compared.", "properties": {"density": {"bar": "met", "least_change_taken_as_resolved": "12%"}, "Young's modulus": {"bar": "missed, with an error in a change of 21% (23% among films), against a bar of 11% and 64% for predicting no change", "least_change_taken_as_resolved": "26%"}, "refractive index": {"bar": "missed, with an error in a change of 4.1% among films, against a bar of 3.5% and 19% for predicting no change", "least_change_taken_as_resolved": "7%"}, "dielectric constant κ": {"bar": "missed, with an error in a change of 37% (45% among films), against a bar of 15% and 90% for predicting no change", "least_change_taken_as_resolved": "57%"}, "Tauc gap": {"bar": "missed, with an error in a change of 23%, against a bar of 9% and 39% for predicting no change", "least_change_taken_as_resolved": "26%"}, "mean bond length": {"bar": "missed, with an error in a change of 2.7% among films, against a bar of 2% and 22% for predicting no change", "least_change_taken_as_resolved": "4%"}, "mean coordination number": {"bar": "missed, with an error in a change of 13% (15% among films), against a bar of 10% and 69% for predicting no change", "least_change_taken_as_resolved": "17%"}}}, "atoms_in_the_cell": {"Ca": 7, "K": 10, "O": 60, "Si": 24}, "density_g_per_cm3": 2.551, "youngs_modulus_gpa": 62.146, "mean_coordination": 4.902, "mean_bond_length_angstrom": 2.15, "formation_energy_ev_per_atom": -2.963, "static_dielectric_constant": 6.715, "refractive_index": 1.55, "tauc_gap_ev": 6.147, "bulk_modulus_gpa": 47.898, "shear_modulus_gpa": 24.205, "electronic_dielectric_constant": 2.369, "hse06_gap_between_levels_at_gamma_ev": 5.013, "failures": [], "structure_from_the_learned_potential": {"cubic_cell_side_angstrom": 11.504, "positions_angstrom": {"Ca": [[2.488, 1.338, 8.166], [5.112, 9.022, 3.982], [0.848, 7.135, 10.479], [10.916, 11.439, 7.817], [6.129, 0.954, 2.568], [5.34, 3.229, 8.946], [0.619, 10.534, 4.1]], "K": [[3.062, 1.677, 4.693], [9.948, 1.272, 1.557], [7.098, 0.926, 10.92], [8.852, 4.833, 8.773], [8.737, 8.679, 2.425], [8.988, 9.15, 10.058], [5.249, 10.312, 8.681], [0.447, 3.332, 10.477], [8.406, 8.966, 6.036], [6.925, 3.387, 5.981]], "O": [[10.461, 11.295, 5.532], [0.631, 2.911, 5.298], [8.645, 6.829, 0.58], [2.343, 1.082, 11.213], [10.402, 4.46, 6.602], [0.338, 2.438, 7.894], [9.142, 4.238, 0.719], [10.324, 9.284, 7.84], [5.984, 5.252, 4.521], [11.484, 3.596, 2.799], [11.005, 5.69, 4.3], [3.837, 3.253, 10.897], [1.168, 11.35, 9.252], [8.02, 5.032, 2.966], [7.941, 0.323, 4.754], [11.146, 8.626, 0.309], [7.49, 2.526, 8.745], [7.401, 2.621, 1.784], [8.78, 0.161, 8.844], [10.574, 10.307, 2.431], [3.386, 6.095, 7.608], [6.059, 10.128, 5.64], [2.316, 11.306, 6.612], [4.673, 5.553, 10.156], [6.231, 7.795, 1.055], [1.395, 4.7, 6.937], [7.148, 7.524, 3.976], [0.804, 1.148, 3.363], [2.617, 7.521, 1.101], [8.525, 5.727, 5.376], [1.527, 9.708, 1.986], [3.605, 3.339, 7.477], [10.862, 5.959, 1.704], [4.43, 1.177, 9.62], [4.705, 7.241, 5.704], [6.275, 9.983, 11.064], [1.684, 5.64, 2.781], [2.435, 9.831, 11.103], [2.062, 5.244, 10.696], [3.793, 5.188, 1.176], [5.271, 7.599, 8.379], [9.892, 2.034, 4.182], [6.296, 5.141, 8.146], [6.685, 5.108, 0.752], [0.216, 11.201, 0.232], [2.944, 9.651, 4.658], [3.355, 8.877, 7.241], [10.496, 7.173, 6.365], [4.262, 9.463, 1.515], [9.059, 1.699, 6.693], [6.521, 10.2, 2.265], [6.712, 0.691, 7.103], [4.791, 1.212, 0.848], [0.906, 9.074, 6.192], [10.563, 5.7, 10.559], [6.949, 6.776, 10.173], [4.004, 6.655, 3.315], [5.52, 1.153, 4.722], [3.524, 4.867, 5.312], [0.774, 7.5, 8.372]], "Si": [[11.495, 2.371, 3.911], [4.539, 5.959, 4.698], [9.376, 0.911, 5.27], [5.877, 9.454, 0.983], [7.432, 5.992, 4.152], [11.425, 8.258, 7.298], [6.455, 0.154, 5.554], [7.742, 4.151, 1.607], [2.997, 6.255, 2.074], [0.273, 3.55, 6.757], [0.001, 9.87, 1.22], [5.778, 6.236, 9.156], [3.907, 1.591, 11.106], [1.539, 11.217, 10.776], [2.75, 9.162, 1.066], [2.435, 9.761, 6.174], [10.144, 5.781, 5.662], [9.855, 5.707, 0.453], [3.522, 4.847, 11.096], [4.121, 7.474, 7.228], [0.127, 5.212, 2.899], [2.994, 4.695, 6.885], [8.038, 1.249, 7.952], [7.043, 6.634, 0.293]]}}, "structure_relaxed_by_dft": {"cubic_cell_side_angstrom": 11.449, "positions_angstrom": {"Ca": [[2.49, 1.32, 8.082], [5.099, 8.986, 3.972], [0.871, 7.083, 10.438], [10.874, 11.376, 7.761], [6.118, 0.943, 2.574], [5.336, 3.183, 8.887], [0.629, 10.5, 4.058]], "K": [[3.044, 1.727, 4.6], [9.93, 1.312, 1.5], [7.121, 0.892, 10.905], [8.794, 4.857, 8.733], [8.708, 8.634, 2.428], [8.948, 9.083, 10.035], [5.272, 10.261, 8.638], [0.368, 3.29, 10.442], [8.368, 8.933, 6.013], [6.924, 3.386, 5.967]], "O": [[10.416, 11.219, 5.481], [0.612, 2.873, 5.273], [8.591, 6.814, 0.595], [2.333, 1.075, 11.166], [10.312, 4.398, 6.57], [0.322, 2.392, 7.869], [9.123, 4.23, 0.713], [10.291, 9.236, 7.829], [5.947, 5.214, 4.5], [11.409, 3.602, 2.782], [10.944, 5.694, 4.296], [3.876, 3.218, 10.846], [1.197, 11.283, 9.164], [8.002, 5.011, 2.964], [7.88, 0.296, 4.748], [11.072, 8.564, 0.31], [7.504, 2.537, 8.742], [7.394, 2.593, 1.784], [8.751, 0.141, 8.798], [10.506, 10.298, 2.401], [3.347, 6.084, 7.584], [5.993, 10.08, 5.681], [2.252, 11.275, 6.493], [4.631, 5.547, 10.123], [6.155, 7.736, 1.058], [1.356, 4.675, 6.911], [7.091, 7.502, 3.961], [0.798, 1.154, 3.294], [2.613, 7.482, 1.081], [8.465, 5.713, 5.375], [1.511, 9.673, 1.958], [3.582, 3.329, 7.444], [10.82, 5.973, 1.697], [4.413, 1.141, 9.554], [4.689, 7.22, 5.695], [6.286, 9.91, 11.007], [1.683, 5.63, 2.793], [2.436, 9.776, 11.026], [2.029, 5.161, 10.671], [3.78, 5.135, 1.194], [5.236, 7.584, 8.36], [9.824, 2.014, 4.138], [6.236, 5.113, 8.084], [6.65, 5.064, 0.754], [0.202, 11.134, 0.18], [2.932, 9.575, 4.596], [3.333, 8.877, 7.21], [10.442, 7.113, 6.396], [4.243, 9.442, 1.508], [9.031, 1.684, 6.656], [6.51, 10.139, 2.271], [6.665, 0.747, 7.091], [4.792, 1.148, 0.84], [0.895, 9.009, 6.141], [10.51, 5.715, 10.486], [6.927, 6.728, 10.117], [4.0, 6.656, 3.301], [5.472, 1.157, 4.713], [3.476, 4.862, 5.282], [0.837, 7.475, 8.346]], "Si": [[11.425, 2.362, 3.872], [4.513, 5.946, 4.684], [9.322, 0.889, 5.231], [5.855, 9.402, 0.984], [7.388, 5.968, 4.137], [11.392, 8.206, 7.283], [6.397, 0.161, 5.56], [7.726, 4.127, 1.604], [2.995, 6.227, 2.071], [0.247, 3.508, 6.735], [11.433, 9.826, 1.196], [5.735, 6.206, 9.113], [3.909, 1.557, 11.048], [1.543, 11.158, 10.693], [2.74, 9.122, 1.051], [2.414, 9.717, 6.111], [10.082, 5.744, 5.658], [9.814, 5.713, 0.446], [3.507, 4.796, 11.057], [4.086, 7.464, 7.209], [0.124, 5.214, 2.895], [2.959, 4.684, 6.858], [8.019, 1.257, 7.929], [6.995, 6.594, 0.296]]}}, "run_times": ["melt and quench on the learned potential PET-MAD-S 1.6 (with VASP's single points, to correct its pressure), 6 runs (97 to 101 atoms): 4,180 to 4,886 s each on 4 vCPUs (Intel Xeon).", "r²SCAN+rVV10 relaxation in VASP, 6 runs (97 to 101 atoms): 329 to 1,435 s each on 16 vCPUs (AMD EPYC, Intel Xeon).", "r²SCAN response to a field in VASP, 4 runs (97 to 101 atoms): 962 to 2,246 s each on 16 vCPUs (AMD EPYC, Intel Xeon).", "r²SCAN response to a field in VASP (again, by damped steps, as the Born charges had missed their sum rule), 2 runs (98 to 100 atoms): 1,290 to 2,530 s each on 16 vCPUs (AMD EPYC, Intel Xeon).", "r²SCAN+rVV10 force constants in VASP, 4 runs (97 to 101 atoms): 521 to 732 s each on 16 vCPUs (AMD EPYC, Intel Xeon).", "r²SCAN+rVV10 elastic constants in VASP, 6 runs (97 to 101 atoms): 994 to 1,641 s each on 16 vCPUs (AMD EPYC).", "HSE06 levels in VASP, 4 runs (97 to 101 atoms): 164 to 233 s each on 16 vCPUs (AMD EPYC, Intel Xeon).", "r²SCAN optical spectrum in VASP, 4 runs (97 to 101 atoms): 440 to 1,140 s each on 16 vCPUs (AMD EPYC, Intel Xeon)."]}